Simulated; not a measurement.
{"formula": "Ta6CN2", "space_group": "P-31m", "property": "electric field gradients and quadrupole couplings", "method": {"name": "r²SCAN", "program": "dft", "known_error": "In our tests on 74 crystals, 83 quadrupole couplings of various elements lay typically 10% from the measured ones, and within 25% four times in five, though small ones can be far off."}, "notes": ["The gradients are for atoms at rest. Vzz is the tensor's principal value of largest size. A coupling is the size of eQVzz/h, for the isotope's tabulated quadrupole moment Q (Stone, IAEA, INDC(NDS)-0833, 2021).", "Spin–orbit coupling is left out, which can move the gradients at and beside Ta. In our tests it moved some heavy elements' by next to nothing, and Bi's in Bi₂Se₃ by over half."], "caution": "Some of these results are doubtful; see the notes after them.", "values": {"sites": {"Ta": {"Vzz_1e21_V_per_m2": -19.4, "asymmetry": 0.21, "isotope": "181Ta", "quadrupole_coupling_size_MHz": 1484, "highest_NQR_line_MHz": 316}, "C": {"Vzz_1e21_V_per_m2": -0.03}, "N": {"Vzz_1e21_V_per_m2": -0.09, "asymmetry": 0.0, "Vzz_axis": "along c", "isotope": "14N", "quadrupole_coupling_size_MHz": 0.047, "highest_NQR_line_MHz": 0.035}}}, "structure": {"cell": {"a": 5.318, "c": 4.937}, "sites": [["Ta", "6k", 0.3347, 0, 0.2477], ["C", "1a", 0, 0, 0], ["N", "2d", "1/3", "2/3", 0.5]], "relaxed_in": "r²SCAN", "starting_structure": "a calculated one, made by putting other elements into a structure from the Materials Project or the Crystallography Open Database and relaxing it with the learned potential PET-OMat"}, "ground_state": {"method": "r²SCAN", "program": "dft", "energy_above_hull_meV_per_atom": 21, "magnetic_order": "none"}, "notes_on_the_results": {"notes": ["At N, a coarser mesh of k-points changes the gradient by 9%.", "By Löwdin's projections, N's p orbital along the axis of Vzz holds 1.40 electrons, and the two across it 1.39 each on average. These counts move charge from anions to cations, so they compare only between sites with like neighbours, and to about 0.03 electron. In our tests an imbalance of under 0.2 electron followed the gradient poorly.", "At Ta and C, a coarser mesh of k-points may change the gradient by up to a quarter, or by 0.04 × 10²¹ V/m² where it is small.", "At C the asymmetry comes out as 0.00. Only Vzz is given as a value, and it shows only that the gradient is near zero, since in a metal so small a one may be mostly the k-mesh's noise.", "The remaining notes are on the crystal's structure and ground state.", "The crystal lies 21 meV per atom above another structure of this formula, one from our own calculations in space group P312."]}, "run_times": {"this_property": ["r²SCAN single point with electric field gradients, 2 runs (9 atoms): 8 s (1,872 k-points) and 14 s (4,116 k-points) on 16 vCPUs (AMD EPYC).", "r²SCAN single point (9 atoms, 10×10×10 k-mesh): 20 s on 4 vCPUs (AMD EPYC).", "Together these used 7.2 vCPU-minutes."]}}